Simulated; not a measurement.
{"formula": "AgP2Se6", "space_group": "C2/c", "property": "plasma frequency and Fermi velocity", "method": {"name": "r²SCAN+rVV10", "program": "The DFT code and BoltzTraP2 26.3.1", "known_error": "In our tests on 28 metals, its plasma frequencies missed the measured ones by 13% in the median and were mostly too high, most of all in the magnets Fe and FeSn, at 1.7 and 2.6 times the measured."}, "notes": ["BoltzTraP2 interpolated the bands from 997 irreducible k-points. The sums over the Fermi surface are at 300 K, without spin–orbit coupling. The plasma frequency is Drude's, unscreened. All electrons are taken to have one mean free path λ, which isn't calculated. Correlations that make electrons heavier are left out."], "values": {"plasma_frequency_eV": 1.09, "rms_fermi_velocity_1e5_m_per_s": 1.88, "resistivity_times_mean_free_path_1e-16_ohm_m2": 83.8, "lowest_plasma_frequency_eV": 0.79, "highest_plasma_frequency_eV": 1.45, "resistivity_times_mean_free_path_along_best_axis_1e-16_ohm_m2": 50.7, "resistivity_times_mean_free_path_along_worst_axis_1e-16_ohm_m2": 150}, "structure": {"cell": {"a": 12.821, "b": 13.373, "c": 5.966, "beta": 116.72}, "sites": [["Ag", "4e", 0, 0.2229, 0.25], ["P", "8f", 0.2188, 0.4214, 0.2725], ["Se", "8f", 0.0942, 0.0824, 0.6087], ["Se", "8f", 0.1369, 0.2869, 0.0704], ["Se", "8f", 0.1485, 0.4307, 0.5619]], "relaxed_in": "r²SCAN+rVV10", "starting_structure": "a calculated one from the Alexandria database"}, "ground_state": {"method": "r²SCAN+rVV10", "program": "dft", "energy_above_hull_meV_per_atom": 77, "magnetic_order": "none"}, "notes_on_the_results": {"notes": ["The plasma frequency is 1.45 eV at 3° from the normal to the bc plane, 0.91 along b and 0.79 at 3° from c, with a root mean square of 1.09. On their own k-mesh, these sums have 0.33 states per eV and atom at the Fermi level.", "The resistivity times λ is 50.7 × 10⁻¹⁶ Ω m² normal to the bc plane, 106 along b and 150 along c, with a harmonic mean of 83.8."]}, "run_times": {"this_property": ["r²SCAN+rVV10 single point with band energies, 7 runs (18 atoms, 90 k-points): from 31 s (bands at 53 k-points) to 3.0 min (bands at 320 k-points) on 16 vCPUs (Intel Xeon), summing to 14 min.", "BoltzTraP2, band interpolation and Boltzmann transport, 4 runs (18 atoms): from 2 s (5 bands, 53 irreducible k-points) to 4 s (6 bands, 997 irreducible k-points) on 4 vCPUs (AMD EPYC), summing to 10 s.", "Together these used 3.6 vCPU-hours."]}}